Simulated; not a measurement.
{"formula": "Hf5NiRu4", "space_group": "P4/mmm", "property": "orbital make-up of the electronic states", "method": {"name": "r²SCAN, with Löwdin's projections of the states", "program": "our DFT code", "known_error": "In our tests on 61 crystals, our DFT code and VASP agreed within 0.05 eV on a centre and 1 point on a share nine times in ten, but another choice of orbitals often changes a share by 10 to 60% of itself, and typically moves a centre by 0.1 eV, or by 0.3 for an early metal's d and 0.7 for a metal's p."}, "notes": ["Our DFT code projects the states on free atoms' orbitals, made orthogonal by Löwdin's method, and our own script averages over energy, so counts and shares are approximate.", "A shell's centre is the mean energy of the middle 80% of its filled states, over all its element's atoms, and its marks are the means around their 10% and 90% points. Its count includes its share of the bonds, so a formally empty shell has one too.", "Energies are from the Fermi level, and states are counted down to −12 eV, or −17 for Hf 5d. A shell may have gaps between its marks, so its centre is a mean and needn't be a level. Weight in a distant band can pull a mark far out, and the centre too.", "Densities of states are of both spins, and are converged to about 5%, except beside narrow peaks and in dips. Those at the Fermi level are averaged over about 0.1 eV, so beside a steep edge they take in its tail.", "The rest of the states lies in shells that aren't named, such as most elements' outer s, or in no orbital, as between the atoms. Most metals' empty p shells aren't projected on, so their neighbours' counts and shares take in part of that weight.", "These states are calculated without spin–orbit coupling, which would split Hf 5d.", "The remaining notes are on the crystal's structure and ground state.", "r²SCAN can give a metal moments that are too large, or that the real one lacks, and can choose the wrong order."], "structure": {"cell": {"a": 3.225, "c": 16.042}, "sites": [["Hf", "1a", 0, 0, 0], ["Hf", "2g", 0, 0, 0.2017], ["Hf", "2g", 0, 0, 0.4033], ["Ni", "1d", 0.5, 0.5, 0.5], ["Ru", "2h", 0.5, 0.5, 0.101], ["Ru", "2h", 0.5, 0.5, 0.3029]], "relaxed_in": "r²SCAN", "starting_structure": "a calculated one from the Alexandria database"}, "values": {"filled_shells": {"Hf 5d": {"electrons_per_atom": 2.9, "centre_eV": -3.04, "lower_mark_eV": -4.8, "upper_mark_eV": -1.0}, "Ni 3d": {"electrons_per_atom": 8.7, "centre_eV": -2.69, "lower_mark_eV": -3.9, "upper_mark_eV": -1.5}, "Ru 4d": {"electrons_per_atom": 7.4, "centre_eV": -2.95, "lower_mark_eV": -4.5, "upper_mark_eV": -1.7}}, "states_at_the_fermi_level_per_eV_per_atom": 0.3, "mean_states_per_eV_per_atom_in_ranges_from_the_fermi_level": {"−1.5 to 0 eV": 0.41, "−0.3 to 0 eV": 0.32, "0 to 0.3 eV": 0.35, "0 to 1.5 eV": 0.8}, "shares_at_the_fermi_level_percent": {"Hf 5d": 47, "Ru 4d": 19, "Ni 3d": 11, "the rest": 22}, "states_at_the_fermi_level_per_eV_per_atom_of_its_element": {"Hf 5d": 0.29, "Ni 3d": 0.34, "Ru 4d": 0.15}}, "ground_state": {"method": "r²SCAN", "program": "our DFT code", "energy_above_hull_meV_per_atom": 37, "magnetic_order": "antiferromagnetic"}, "notes_on_the_results": {"notes": ["Within 1.5 eV of the Fermi level the density of states, per eV and atom and averaged over about 0.1 eV, is highest (1.15) at the upper end of that range. Within 1.5 eV of the Fermi level it is lowest (0.28) at −0.05 eV."]}, "run_times": {"this_property": ["Our DFT code, r²SCAN single point with density of states (20 atoms, 192 k-points, 900-point k-mesh for the density of states, spin-polarised): 5.9 min on 16 vCPUs (Intel Xeon)."]}}